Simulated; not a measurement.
{"formula": "Cm2BrCl5", "space_group": "Pm", "property": "refractive index and optical absorption", "method": {"name": "r²SCAN+rVV10 by independent particles, moved to HSE06's gap, without excitons, local fields, phonons or spin–orbit coupling", "program": "dft", "known_error": "We have no test on magnets, and in our tests on 54 other crystals with direct gaps over 1.2 eV, it missed the refractive index measured below the gap by 3% on average."}, "notes": ["In a magnet one shift for all transitions is crude, and those within an ion's own shell, which colour many such crystals, are missing. If p, d or f levels of Cm form a band edge, spin–orbit coupling mixes them, which can brighten a weak or forbidden transition, though not one that parity forbids. r²SCAN+rVV10 misplaces the f levels of Cm, so the transitions from or to them are unreliable.", "Spin–orbit coupling, which is left out, narrows the band gap by an estimated 0.31 eV, and may move the onsets by as much.", "The onsets share the error of HSE06's gap. We have no test on such magnets, and in our tests on four magnetic dioxides of actinides HSE06 missed the measured gap by 0.3 eV on average.", "The remaining notes are on the crystal's structure and ground state.", "Nearly all the compounds of Cm from which the hull is built are copies of like elements' compounds, so a missing competing phase is likelier than usual.", "The gap of a halide in r²SCAN+rVV10 is typically 25 to 35% too narrow, by our tests.", "With spin–orbit coupling a gap in r²SCAN+rVV10 is usually too narrow, so it needn't be nearer the real one than the gap without.", "r²SCAN+rVV10 can choose the wrong magnetic order, or give one to a crystal that really has none."], "values": {"refractive_index_at_long_wavelengths": 1.96, "electronic_permittivity": 3.84, "refractive_index_at_589_nm": 1.99, "refractive_index_at_589_nm_by_polarisation": {"along a": 1.97, "perpendicular to the ab plane": 1.99, "along b": 2.03}, "birefringence_at_long_wavelengths": 0.05, "birefringence_at_589_nm": 0.055, "abbe_number": 39, "onset_of_direct_absorption_at_1_per_μm_eV": 5.27, "onset_above_band_gap_eV": 0.02, "onset_of_direct_absorption_at_10_per_μm_eV": 5.35, "direct_absorption_at_589_nm_per_μm": 0, "efficiency_of_an_ideal_solar_cell_0.5_μm_thick_by_direct_absorption_percent": 0.0}, "structure": {"cell": {"a": 7.325, "b": 4.205, "c": 7.47, "beta": 118.48}, "sites": [["Cm", "1a", 0, 0, 0], ["Cm", "1b", 0.3371, 0.5, 0.6679], ["Br", "1a", 0.3919, 0, 0.4121], ["Cl", "1a", 0.0597, 0, 0.6338], ["Cl", "1a", 0.5797, 0, 0.942], ["Cl", "1b", 0.2744, 0.5, 0.0191], ["Cl", "1b", 0.7642, 0.5, 0.7334], ["Cl", "1b", 0.9728, 0.5, 0.2488]], "relaxed_in": "r²SCAN+rVV10", "starting_structure": "a guess, made by putting other elements into another crystal's structure, with its cell estimated from like compounds, by learned potentials and a fit to DFT's volumes"}, "ground_state": {"method": "r²SCAN+rVV10", "program": "dft", "energy_above_hull_meV_per_atom": 4, "magnetic_order": "antiferromagnetic"}, "notes_on_the_results": {"notes": ["Every transition is moved up by 1.53 eV, which makes the least direct gap 5.25 eV, as in HSE06. That is also its band gap.", "The transition across r²SCAN+rVV10's least direct gap is weak: its Kane energy 2|p|²/m is 0.01 eV, as a mean over polarisations. That is summed over the 2 transitions within about 0.03 eV of the lowest. The first transition at that point whose mean Kane energy is 1 eV or more lies 1.89 eV higher.", "The polarisations' onsets lie close together: their spread, from where one reaches 1 per μm to where all do, is 0.02 eV.", "Up to 12 eV, the mean ε₂, smoothed by 0.1 eV, has peaks of 1.7 at 5.5 eV and 6.5 at 8.7 eV."]}, "run_times": {"this_property": ["HSE06 single point with band energies (16 atoms, 16 k-points, bands at 6 k-points, spin-polarised): 9.1 min on 16 vCPUs (Intel Xeon).", "r²SCAN+rVV10 single point with independent-particle optics, 2 runs (16 atoms, 120 k-points, spin-polarised): 3.7 min (1 k-point for the optics, 85 empty bands) and 45 min (122 empty bands, k·p interpolation between the k-points) on 16 vCPUs (Intel Xeon).", "Together these used 15 vCPU-hours."]}}